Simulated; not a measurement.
{"title": "The residual resistivity of TiSi (FeB type) with Si on sites of Ti, 3.1 for each 100 of all its sites, which is 6% of its Ti sites", "composition, at.%": {"Ti": 46.9, "Si": 53.1}, "the perfect crystal": "TiSi (FeB type), Pnma (62)", "series": ["The residual resistivity of TiSi (FeB type) with Si on sites of Ti", "The residual resistivity of TiSi (FeB type) with defects, about 3 for each 100 of all the crystal's sites", "The residual resistivity of silicides with Si on sites of the other element, about 3 for each 100 of all the crystal's sites"], "method": "The Kubo–Greenwood formula, summed by our own script on the levels and velocities of plane-wave PAW DFT in VASP 6.6.1, in r²SCAN, PBEsol and LDA, all on structures that PBEsol relaxed at 400 eV on 2×2×2 k-points. Each method has one self-consistent run on each cell, on 8 other inequivalent k-points, at 400 eV, with a Gaussian smearing of 0.1 eV and the PBE PAW datasets Si and Ti_pv. The runs have no spin, and no moments were tried. A periodic cell conducts perfectly by itself, so each one's conductivity, as a mean over directions, was summed with an added scattering rate η of 0.1 to 0.5 eV (a Lorentzian's half width), and fitted to 1/(ρ + aη) + cη. The result is the cells' mean ρ, and the extrapolation is our own. The atoms are at rest, so it leaves out phonons, as well as grain boundaries, surfaces, spin–orbit coupling and localisation beyond the cell.", "structures found by": "Three supercells of different shapes each had 96 Ti and 96 Si sites. In each, 6 random Ti atoms were replaced by Si. Each cell was shaken and relaxed on the learned potential PET-MAD, and PBEsol then relaxed its atoms and its cell. The disorder is frozen in, and wasn't annealed. We didn't calculate whether the crystal would hold so much, or would hold it in this form, so a real film may instead have other defects, clusters or a second phase.", "our tests": "We compared about 680 of our results with about 3 defects for each 100 sites, in PBEsol, with the dilute limit by another method and program, which they needn't match exactly. In hosts with ample carriers, about 530 defects with no spin gave a median of 0.99 times that limit, with four fifths between 0.78 and 1.22 times, and all between 0.3 and 2.5. Another 70 weak scatterers, whose limit is under 5 µΩ·cm, gave 0.8 to 2.3 times, and 34 that were run with spin 0.2 to 1.9. In semimetals and other hosts with few carriers, 46 gave 0.1 to 3.3 times. That leaves out the cases that we call unresolved and ten whose guests lay in another place, and no larger amount was compared. The functionals share these errors, so their spread is no bound on them.", "lab check": "This method narrowly passed its lab check on crystals. r²SCAN (or PBEsol, for three with moments) was off by a factor of 1.32 on average, where our limit for passing is 1.35, against the measured residual resistivities of 21 crystals with 2 to 26% of vacancies or solutes. It gave 0.6 to 1.3 times the measured value, but 3.5 times for one nitride whose perfect crystal is unstable. It put in the right order all ten pairs that differ only in amount, and whose measured values differ by over 20%. None had interstitials or exchanged atoms, and none was of NiAl, TiN, Ru, Mo, Rh or Ir.", "doubts": ["The perfect crystal should give zero, but gives 36 µΩ·cm in r²SCAN, 36 µΩ·cm in PBEsol and 36 µΩ·cm in LDA, as the fit can take low transitions between a crystal's own bands for scattering. This value may be too high by about as much.", "Some of these results are doubtful; see the notes after them."], "the methods' range, as % of their mean": 1, "each element's rough share of the states at the Fermi level within the atoms' spheres, in r²SCAN, %": {"Ti": 89, "Si": 11}, "the first cell": {"vectors, Å": [[-12.883, -0.003, 0.013], [-0.003, -14.543, 0.011], [-0.014, -0.012, 14.927]], "atoms, Å": [["Si", -2.94, -10.04, 4.25], ["Si", -3.51, -8.17, 0.77], ["Si", -0.14, -8.14, 1.74], ["Si", -6.15, -10.0, 3.26], ["Si", -2.94, -10.0, 9.24], ["Si", -3.41, -8.2, 5.74], ["Si", -0.4, -8.14, 6.73], ["Si", -6.18, -10.0, 8.22], ["Si", -2.91, -9.95, 14.22], ["Si", -3.56, -8.24, 10.75], ["Si", -0.32, -8.22, 11.66], ["Si", -6.21, -9.99, 13.2], ["Si", -2.92, -6.37, 4.26], ["Si", -3.48, -4.58, 0.76], ["Si", -0.2, -4.57, 1.74], ["Si", -6.16, -6.38, 3.26], ["Si", -2.43, -6.4, 7.24], ["Si", -3.04, -6.39, 9.45], ["Si", -3.38, -4.55, 5.75], ["Si", -0.41, -4.61, 6.72], ["Si", -6.2, -6.38, 8.23], ["Si", -2.96, -6.39, 14.24], ["Si", -3.54, -4.53, 10.76], ["Si", -0.37, -4.51, 11.65], ["Si", -6.21, -6.39, 13.22], ["Si", -2.9, -2.76, 4.19], ["Si", -3.64, -0.87, 0.68], ["Si", -0.3, -0.96, 1.7], ["Si", -6.16, -2.73, 3.26], ["Si", -3.97, -0.89, 7.7], ["Si", -3.02, -2.77, 9.15], ["Si", -3.41, -0.9, 5.48], ["Si", -0.13, -0.88, 6.68], ["Si", -6.03, -2.7, 8.25], ["Si", -4.02, -0.94, 12.74], ["Si", -3.02, -2.76, 14.2], ["Si", -3.52, -0.9, 10.45], ["Si", -0.29, -0.92, 11.68], ["Si", -6.1, -2.69, 13.23], ["Si", -5.35, -13.04, 0.42], ["Si", -2.92, -13.61, 4.16], ["Si", -3.36, -11.73, 0.76], ["Si", -0.32, -11.78, 1.72], ["Si", -6.16, -13.68, 3.28], ["Si", -3.0, -13.59, 9.16], ["Si", -3.52, -11.85, 5.69], ["Si", -0.17, -11.85, 6.72], ["Si", -6.06, -13.69, 8.25], ["Si", -3.02, -13.65, 14.15], ["Si", -3.51, -11.81, 10.71], ["Si", -0.31, -11.83, 11.71], ["Si", -6.11, -13.71, 13.16], ["Si", -9.38, -10.04, 4.32], ["Si", -10.04, -8.14, 0.78], ["Si", -6.72, -8.19, 1.8], ["Si", -12.58, -10.02, 3.24], ["Si", -9.38, -10.0, 9.27], ["Si", -9.92, -8.18, 5.75], ["Si", -6.72, -8.19, 6.76], ["Si", -12.64, -9.98, 8.19], ["Si", -9.41, -10.0, 14.27], ["Si", -9.98, -8.19, 10.72], ["Si", -6.76, -8.19, 11.75], ["Si", -12.61, -10.01, 13.19], ["Si", -12.04, -6.31, 0.25], ["Si", -9.37, -6.37, 4.28], ["Si", -10.01, -4.58, 0.78], ["Si", -6.74, -4.56, 1.82], ["Si", -12.55, -6.38, 3.28], ["Si", -9.39, -6.37, 9.26], ["Si", -9.92, -4.56, 5.74], ["Si", -6.69, -4.53, 6.8], ["Si", -12.6, -6.37, 8.19], ["Si", -9.39, -6.38, 14.24], ["Si", -9.98, -4.56, 10.72], ["Si", -6.74, -4.53, 11.79], ["Si", -12.69, -6.37, 12.98], ["Si", -9.38, -2.72, 4.32], ["Si", -9.96, -0.92, 0.76], ["Si", -6.65, -0.88, 1.74], ["Si", -12.6, -2.73, 3.22], ["Si", -9.38, -2.75, 9.26], ["Si", -10.04, -0.89, 5.76], ["Si", -6.72, -0.94, 6.78], ["Si", -12.65, -2.77, 8.17], ["Si", -9.41, -2.76, 14.25], ["Si", -9.96, -0.92, 10.71], ["Si", -6.77, -0.94, 11.7], ["Si", -12.64, -2.74, 13.16], ["Si", -9.36, -13.65, 4.31], ["Si", -9.94, -11.84, 0.78], ["Si", -6.81, -11.81, 1.84], ["Si", -12.68, -13.64, 3.01], ["Si", -12.03, -13.63, 5.2], ["Si", -9.39, -13.64, 9.25], ["Si", -10.03, -11.86, 5.77], ["Si", -6.71, -11.85, 6.79], ["Si", -12.58, -13.64, 8.23], ["Si", -9.4, -13.65, 14.24], ["Si", -9.95, -11.83, 10.72], ["Si", -6.74, -11.83, 11.77], ["Si", -12.63, -13.65, 13.16], ["Ti", -2.03, -9.9, 1.87], ["Ti", -4.35, -8.18, 3.17], ["Ti", -1.13, -8.21, 4.29], ["Ti", -5.3, -10.02, 0.67], ["Ti", -2.06, -10.1, 6.81], ["Ti", -4.35, -8.17, 8.13], ["Ti", -1.2, -8.15, 9.27], ["Ti", -5.29, -10.01, 5.65], ["Ti", -2.1, -10.01, 11.82], ["Ti", -4.39, -8.19, 13.14], ["Ti", -1.11, -8.14, 14.3], ["Ti", -5.34, -10.03, 10.63], ["Ti", -2.08, -6.38, 1.88], ["Ti", -4.35, -4.57, 3.16], ["Ti", -1.12, -4.55, 4.28], ["Ti", -5.32, -6.36, 0.68], ["Ti", -4.35, -4.66, 8.13], ["Ti", -1.22, -4.6, 9.26], ["Ti", -5.29, -6.37, 5.67], ["Ti", -2.14, -6.4, 11.84], ["Ti", -4.4, -4.62, 13.15], ["Ti", -1.14, -4.59, 14.28], ["Ti", -5.35, -6.37, 10.65], ["Ti", -2.07, -2.74, 1.79], ["Ti", -4.33, -0.94, 3.11], ["Ti", -1.09, -0.88, 4.3], ["Ti", -5.31, -2.81, 0.71], ["Ti", -2.05, -2.62, 6.78], ["Ti", -1.15, -0.91, 9.26], ["Ti", -5.23, -2.72, 5.67], ["Ti", -2.15, -2.66, 11.79], ["Ti", -1.16, -0.93, 14.24], ["Ti", -5.29, -2.72, 10.7], ["Ti", -2.07, -13.69, 1.78], ["Ti", -4.38, -11.85, 3.07], ["Ti", -1.1, -11.84, 4.33], ["Ti", -2.08, -13.66, 6.79], ["Ti", -4.37, -11.75, 8.12], ["Ti", -1.14, -11.82, 9.3], ["Ti", -5.28, -13.69, 5.68], ["Ti", -2.12, -13.67, 11.78], ["Ti", -4.38, -11.74, 13.13], ["Ti", -1.17, -11.83, 14.26], ["Ti", -5.3, -13.63, 10.68], ["Ti", -8.55, -9.99, 1.9], ["Ti", -10.77, -8.23, 3.21], ["Ti", -7.57, -8.19, 4.37], ["Ti", -11.73, -10.06, 0.67], ["Ti", -8.52, -10.01, 6.86], ["Ti", -10.81, -8.19, 8.13], ["Ti", -7.6, -8.19, 9.35], ["Ti", -11.73, -9.94, 5.66], ["Ti", -8.56, -10.01, 11.85], ["Ti", -10.85, -8.17, 13.14], ["Ti", -7.61, -8.2, 14.34], ["Ti", -11.76, -10.02, 10.6], ["Ti", -8.5, -6.38, 1.89], ["Ti", -10.78, -4.52, 3.19], ["Ti", -7.56, -4.56, 4.39], ["Ti", -8.51, -6.37, 6.86], ["Ti", -10.81, -4.55, 8.12], ["Ti", -7.57, -4.55, 9.36], ["Ti", -11.71, -6.37, 5.66], ["Ti", -8.56, -6.37, 11.84], ["Ti", -10.86, -4.58, 13.13], ["Ti", -7.6, -4.56, 14.33], ["Ti", -11.79, -6.37, 10.57], ["Ti", -8.52, -2.72, 1.9], ["Ti", -10.82, -0.89, 3.18], ["Ti", -7.58, -0.93, 4.39], ["Ti", -11.75, -2.7, 0.64], ["Ti", -8.52, -2.74, 6.87], ["Ti", -10.81, -0.96, 8.17], ["Ti", -7.61, -0.93, 9.33], ["Ti", -11.74, -2.82, 5.65], ["Ti", -8.56, -2.75, 11.85], ["Ti", -10.82, -0.94, 13.11], ["Ti", -7.63, -0.92, 14.31], ["Ti", -11.78, -2.74, 10.59], ["Ti", -8.57, -13.68, 1.92], ["Ti", -10.82, -11.86, 3.19], ["Ti", -7.57, -11.84, 4.39], ["Ti", -11.77, -13.64, 0.63], ["Ti", -8.51, -13.66, 6.88], ["Ti", -10.8, -11.79, 8.18], ["Ti", -7.58, -11.83, 9.35], ["Ti", -8.54, -13.65, 11.84], ["Ti", -10.81, -11.83, 13.12], ["Ti", -7.59, -11.84, 14.33], ["Ti", -11.77, -13.64, 10.62]]}, "notes_on_the_results": {"doubts": ["The perfect crystal has few or slow carriers, which so few k-points sample poorly, so with few or weak defects the value may be off severalfold."]}, "run_times": ["relaxations with the learned potential PET-MAD, and not DFT, 4 runs (192 atoms): 39 to 50 s each on 4 vCPUs (AMD EPYC, Intel Xeon).", "PBEsol relaxation, in VASP, 4 runs (192 atoms): 1,471 to 3,873 s each on 32 vCPUs (AMD EPYC, Intel Xeon).", "r²SCAN single point with optical matrix elements, in VASP, 6 runs (192 atoms): 1,890 to 4,762 s each on 32 vCPUs (AMD EPYC, Intel Xeon).", "PBEsol single point with optical matrix elements, in VASP, 6 runs (192 atoms): 1,543 to 2,245 s each on 32 vCPUs (AMD EPYC, Intel Xeon).", "LDA single point with optical matrix elements, in VASP, 6 runs (192 atoms): 1,244 to 2,069 s each on 32 vCPUs (AMD EPYC, Intel Xeon)."]}